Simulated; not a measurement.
{"formula": "Ba4ZnIn3", "space_group": "P4/mmm", "property": "Bader charges", "method": {"name": "r²SCAN, with Bader's analysis of the density", "program": "our DFT code", "known_error": "In our tests on over 100 crystals, our DFT code's and VASP's mean charges of an element differed by 0.01 e in the median, and by about 0.3 e at most, in perchlorates, where our DFT code's match a calculation with all the electrons."}, "notes": ["Sites are numbered by element in the order of the structure's list, and are given only where an element's atoms differ by 0.05 e or more.", "A Bader charge is not an oxidation state: in a salt it's usually smaller, and in an alloy it also counts how the atoms share the space.", "Our own script averages the atoms' charges, and gives any maximum of the density on a bond between two like atoms of a non-metal or metalloid to those atoms.", "Electrons between the atoms, as in an electride, count as an atom's unless the density has a maximum there."], "structure": {"cell": {"a": 4.211, "c": 16.981}, "sites": [["Ba", "2g", 0, 0, 0.1189], ["Ba", "2g", 0, 0, 0.3729], ["Zn", "1c", 0.5, 0.5, 0], ["In", "1d", 0.5, 0.5, 0.5], ["In", "2h", 0.5, 0.5, 0.2465]], "relaxed_in": "r²SCAN", "starting_structure": "a calculated one from the Alexandria database"}, "values": {"mean_charges_e": {"Ba": 1.1, "Zn": -1.03, "In": -1.13}, "charges_of_unlike_sites_e": {"In1": -1.08, "In2": -1.15}, "mean_basin_volumes_Å3": {"Ba": 31.4, "Zn": 38.6, "In": 45.6}}, "ground_state": {"method": "r²SCAN", "program": "our DFT code", "energy_above_hull_meV_per_atom": 63, "magnetic_order": "none"}, "run_times": {"this_property": ["Our DFT code, r²SCAN single point with Bader charges (8 atoms, 288 k-points): 21 s on 4 vCPUs (AMD EPYC)."]}}